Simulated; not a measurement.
{"fragment": "Cp", "formula": "C5H5", "covered_by": "O*, 6 in the cell, or 5.5 a nm²", "abbreviations": {"Cp": "cyclopentadienyl, C5H5"}, "face": "Ir(211)", "about": "Part of a network of reactions for the thermal atomic layer deposition of Ir on itself. The slab was cut from the crystal at rev-vdW-DF2's lattice (a = 3.859 Å), and is 8.5 Å thick, with its lowest 50% of atoms held. It has (111) terraces three atoms wide, between (100) steps. In rev-vdW-DF2's tests of this slab with Cl, CO and an adatom, a finer k-mesh than the energies' moved an energy of adsorption by up to 0.008 eV (0.4%), a wider cell (where the site was the same) by 0.009 eV (0.5%), and more held layers by 0.02 eV (1.2%), where the percentages are of those energies' mean size.", "method": "Plane-wave PAW DFT in our DFT code. rev-vdW-DF2 made the structures and vibrations, from starts that learned potentials proposed, and r²SCAN+rVV10, optB88-vdW and RPBE are single points on those structures. optB88-vdW is close kin to rev-vdW-DF2, so their agreement shows little. RPBE has no dispersion, so it binds large fragments too weakly, to the slab and to each other. A star marks what is adsorbed. Energies are electronic, with no zero-point energy unless they say so. PET-MAD ran with D3 dispersion. The slab is Ir72, with its lowest 36 atoms held, in a cell of 1.09 nm² by 25 Å, with a dipole correction. Its k-mesh is 2×2 shifted for structures and 3×3 shifted for energies, which are extrapolated from a Gaussian smearing of 0.2 eV. Each energy had a search for lower electronic states. rev-vdW-DF2's also tested for a magnet, and the other methods have spin only where it found one. In a bond or a structure the slab's atoms are marked (s) and the layer's (l), and z is from the slab's highest atom under the layer alone. Atoms count as bonded within 1.22 times the sum of their covalent radii plus 0.1 Å, and hollows of different stacking aren't told apart. Wavenumbers are with the slab held still, so by the reduced mass the stretch of a bond to one of its atoms is too low, by up to about half where that atom is much the lighter. The layer is held still too, so the stretch of a heavy atom's bond to one of its light atoms can be several times too low. The layer's copies are spectators, and whatever the equation names is added to them. Every structure has that same count, which stay whole on the slab but are arranged anew, and its energy is taken against the layer alone, as its own search arranged it, which needn't be the lowest way. What is added can squeeze the spectators into the rest of a small cell, which can cost more than on a wide face at this coverage. Only a metal atom that is added, bare or in a complex, may bond to spectators, and not if one of its ligands is their like. Any other bond to one counts as another species, and so as another step. Whether such a layer would form, or last at a process's temperature, isn't tested here.", "the_layer_alone_in_rev-vdW-DF2": {"copies_by_their_bonds": {"O to 2 Ir": 4, "O to 3 Ir": 2}}, "known_errors": ["Against 9 binding energies of H, O and small molecules on Ru, Rh and Ir, derived from measurements, the mean absolute error was 0.33 eV (29% of the mean size) in rev-vdW-DF2, 0.49 (43%) in r²SCAN+rVV10, 0.33 (29%) in optB88-vdW and 0.29 (25%) in RPBE. In rev-vdW-DF2, all of them were too strong. RPBE's error is mostly that of NH₃ and two alkanes, which it binds too weakly or not at all. In rev-vdW-DF2, 7 differences between them of over 0.2 eV (0.61 on average) were 25% off, and 100% had the right sign. So rev-vdW-DF2 missed our pass mark (0.2 eV and 25%, with differences under 50% off and 85% right in sign). Trends between faces are barely tested. No measured case had a halogen, a precursor or a large ligand, or was on Mo or a compound.", "That check is of clean faces. Among spectators only two values were checked, water's binding among O on Ru and CO's barrier to burning among O on Rh (with 0.44 of a layer, against the measured 0.5), and the mean absolute error was 0.18 eV (20% of the mean size) in rev-vdW-DF2, 0.33 (37%) in r²SCAN+rVV10, 0.18 (21%) in optB88-vdW and 0.27 (30%) in RPBE. These are too few for a pass.", "A lower arrangement may exist. A fragment that is no step's reactant has seldom had such a start.", "Of 161 random states and tops on covered faces, a search twice as long from another seed found one lower by over 0.1 eV for 29 (18%), by 1.12 eV at most, and only a higher one for 25. It found one for 1 of the 2 that had none.", "In 14 random cases with no spin in the narrower cells, VASP's r²SCAN+rVV10 gave the saddles' heights over their two ends within 0.008 eV of this program's on average (1.0% of their mean size), and 0.04 eV at worst."], "search": "The learned potential PET-MAD relaxed 68 starts, and then 48 changes to the lowest. Some were set aside, as it broke up (2 starts); it bonded to a spectator (1 start). Another learned potential relaxed the lowest again. DFT relaxed 5 of the proposed structures.", "reaction": "5 CH4(g) → (Cp)* + 7.5 H2(g)", "its_energy_eV": {"covered": {"rev-vdW-DF2": 4.29, "r²SCAN+rVV10": 4.73, "optB88-vdW": 4.37, "RPBE": 6.33, "range": "2.04 eV, 41% of their mean size (0.44 eV without RPBE)", "signs": "agree"}, "clean": {"rev-vdW-DF2": 3.14, "r²SCAN+rVV10": 3.54, "optB88-vdW": 3.28, "RPBE": 4.92}}, "rise_from_the_clean_face_eV": {"rev-vdW-DF2": 1.14, "r²SCAN+rVV10": 1.19, "optB88-vdW": 1.1, "RPBE": 1.41, "range": "0.31 eV, 26% of their mean size (0.09 eV without RPBE)", "signs": "agree"}, "in_rev-vdW-DF2": {"bonded": "C to 1 Ir (×5)", "bonded_on_the_clean_face": "C to 1 Ir (×5)", "bonds_to_the_slab_Å": {"C1–Ir(s)": [2.22], "C3–Ir(s)": [2.28], "C5–Ir(s)": [2.14], "C7–Ir(s)": [2.26], "C9–Ir(s)": [2.25]}, "own_bonds_Å": {"C1–C3": 1.43, "C3–C5": 1.48, "C5–C7": 1.48, "C1–C9": 1.48, "C7–C9": 1.43}, "bader_charge_e": 0.11, "bader_charges_e": {"C1": -0.08, "C3": -0.08, "C5": -0.08, "C7": -0.07, "C9": -0.07}, "work_function_eV": {"the_layer_alone": 6.39, "with_it": 5.42}, "wavenumbers_cm-1": "128 160 163 311 352 370 576 630 767 780 831 833 875 922 931 936 965 983 1034 1052 1229 1269 1301 1340 1373 3065 3087 3100 3115 3125", "to_the_nearest_spectators_Å": ["H10–O(l) 2.36", "C5–O(l) 2.66", "C9–O(l) 2.74"], "structure_Å": "C1 0.00 0.00 1.36; H2 -0.95 -0.52 1.45; C3 1.28 -0.64 1.42; H4 1.42 -1.72 1.52; C5 2.30 0.35 1.84; H6 3.11 0.05 2.50; C7 1.57 1.61 2.10; H8 1.96 2.42 2.71; C9 0.19 1.40 1.79; H10 -0.63 2.03 2.15; Ir(s) 0.75 -0.04 -0.72; Ir(s) 3.24 0.85 -0.03; Ir(s) 1.14 2.50 0.06; O(l) -2.31 2.78 0.67; O(l) 4.84 0.59 1.08; O(l) 0.40 4.04 1.07"}, "run_times": ["a search for a fragment's layers with the learned potential PET-MAD (94 atoms): 4,144 s on 16 vCPUs (AMD EPYC).", "anneals by molecular dynamics, and relaxations with a learned potential, and not DFT (78 atoms): 86 s on one shared H100.", "relaxations with a learned potential, and not DFT, 2 runs (78 to 88 atoms): 1 to 2 s each on one shared H100.", "rev-vdW-DF2 relaxation of a slab in our DFT code, 9 runs (78 to 88 atoms): 64 to 433 s each on 16 vCPUs (AMD EPYC, Intel Xeon).", "rev-vdW-DF2 single point on a slab in our DFT code, with a search for lower electronic states, 3 runs (78 to 88 atoms): 34 to 429 s each on 16 vCPUs (AMD EPYC).", "a search for a fragment's poses with the learned potential PET-MAD (82 atoms): 530 s on 16 vCPUs (AMD EPYC).", "a search for a fragment's poses among spectators with the learned potential PET-MAD (88 atoms): 329 s on 16 vCPUs (AMD EPYC).", "r²SCAN+rVV10 single point on a slab in our DFT code, with a search for lower electronic states, 2 runs (78 to 88 atoms): 156 to 644 s each on 16 vCPUs (AMD EPYC, Intel Xeon).", "optB88-vdW single point on a slab in our DFT code, with a search for lower electronic states, 2 runs (78 to 88 atoms): 65 to 126 s each on 16 vCPUs (AMD EPYC, Intel Xeon).", "RPBE single point on a slab in our DFT code, with a search for lower electronic states, 2 runs (78 to 88 atoms): 61 to 116 s each on 16 vCPUs (AMD EPYC, Intel Xeon).", "rev-vdW-DF2 force constants of an adsorbate by finite differences in our DFT code, 2 runs (88 atoms): 526 to 712 s each on 16 vCPUs (AMD EPYC)."]}